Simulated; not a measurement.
{"series": "The I2 stacking fault on (0 0 0 1) in wurtzite Al(1−x)Y(x)N", "what_changes": "the composition", "about": "These values are gathered from the members' own records, and the series may have further members that aren't given here. A pair of members is compared in the methods that have both. The methods disagree on it if two put it in opposite orders, each by more than any stated margin, and it's otherwise too close to tell if one is within that margin. Signs are counted likewise. A percentage is null where the mean size is within the margin. Agreement between methods doesn't show that they're right.", "quantities": [{"quantity": "the fault's energy, in mJ/m²", "methods_and_checks": ["r²SCAN relaxed a member in the DFT code, with plane waves and PAW, and any other functional is a single point on that structure, scaled to its own volume but for HSE06 and TASK. The changes from the pure host missed their check against six measured alloys, of Cu, Ag, Ni and Ge. All fell, as measured, but five fell too far, and the median error was 91% (19 mJ/m²). In Cu that can take the energy below zero, where the measured ones stay positive. The one semiconductor was GeSi, whose measured change is within its own error. Real alloys needn't be random."], "members": [{"member": "x = 0", "r2SCAN": 206.0, "HSE06": 226.0, "PBEsol": 190.0}, {"member": "x = 0.083", "note": "Its 3 quasirandom cells span 29.1 mJ/m².", "r2SCAN": 278.0, "HSE06": 301.0, "PBEsol": 263.0}, {"member": "x = 0.167", "note": "Its 3 quasirandom cells span 31.8 mJ/m². After a slip an atom relaxed by 0.67 Å, so that plane may not have kept its fault.", "r2SCAN": 323.0, "HSE06": 347.0, "PBEsol": 312.0}], "agreement": {"margin": 3.0, "all methods": {"on_each_member's_sign": {"agree": 3, "disagree": 0}, "on_each_pair's_order": {"agree": 3, "disagree": 0}}, "HSE06 against r2SCAN": {"on_each_member's_sign": {"agree": 3, "disagree": 0}, "on_each_pair's_order": {"agree": 3, "disagree": 0}, "mean_difference": 22.3, "mean_absolute_difference_as_percent_of_the_mean_size": 8.3, "mean_absolute_difference_in_changes_between_members_as_percent_of_their_mean_size": 3.4}, "PBEsol against r2SCAN": {"on_each_member's_sign": {"agree": 3, "disagree": 0}, "on_each_pair's_order": {"agree": 3, "disagree": 0}, "mean_difference": -14.0, "mean_absolute_difference_as_percent_of_the_mean_size": 5.2, "mean_absolute_difference_in_changes_between_members_as_percent_of_their_mean_size": 4.3}}}]}